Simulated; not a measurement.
{"formula": "NiPd4Au2", "space_group": "Cmmm", "property": "Bader charges", "method": {"name": "r²SCAN, with Bader's analysis of the density", "program": "our DFT code", "known_error": "In our tests on over 100 crystals, our DFT code's and VASP's mean charges of an element differed by 0.01 e in the median, and by about 0.3 e at most, in perchlorates, where our DFT code's match a calculation with all the electrons."}, "notes": ["Sites are numbered by element in the order of the structure's list, and are given only where an element's atoms differ by 0.05 e or more.", "A Bader charge is not an oxidation state: in a salt it's usually smaller, and in an alloy it also counts how the atoms share the space.", "Our own script averages the atoms' charges, and gives any maximum of the density on a bond between two like atoms of a non-metal or metalloid to those atoms.", "Electrons between the atoms, as in an electride, count as an atom's unless the density has a maximum there.", "The values leave out spin–orbit coupling.", "The remaining notes are on the crystal's structure and ground state.", "r²SCAN can give a metal moments that are too large, or that the real one lacks, and can choose the wrong order."], "caution": "The crystal's structure or ground state is in some doubt; see the notes after the results.", "structure": {"cell": {"a": 2.79, "b": 27.7, "c": 2.772}, "sites": [["Ni", "2a", 0, 0, 0], ["Pd", "4i", 0, 0.131, 0], ["Pd", "4j", 0, 0.4404, 0.5], ["Au", "4j", 0, 0.2944, 0.5]], "relaxed_in": "r²SCAN", "starting_structure": "a calculated one from the Alexandria database"}, "values": {"mean_charges_e": {"Ni": 0.36, "Pd": -0.07, "Au": -0.04}, "charges_of_unlike_sites_e": {"Pd1": 0.01, "Pd2": -0.15}, "mean_basin_volumes_Å3": {"Ni": 10.5, "Pd": 15.2, "Au": 18.0}}, "ground_state": {"method": "r²SCAN", "program": "our DFT code", "energy_above_hull_meV_per_atom": 45, "magnetic_order": "antiferromagnetic", "kind_of_order_is_decided_in_this_method": false}, "notes_on_the_results": {"notes": ["The remaining notes are on the crystal's structure and ground state.", "The magnetic order is undecided, since the lowest states are too close to rank with confidence."]}, "run_times": {"this_property": ["Our DFT code, r²SCAN single point with Bader charges (14 atoms, 396 k-points, spin-polarised): 47 s on 16 vCPUs (AMD EPYC)."]}}